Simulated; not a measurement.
{"material": "amorphous B₅₃Mg₄₇ oxide", "nominal_atomic_percent": {"B": 23.4, "Mg": 20.75, "O": 55.85}, "how_its_cells_were_made": "The learned potential PET-MAD-S 1.6 cooled 6 melts of about 102 atoms (starting temperature 2800 to 3300 K) at 76 to 92 K/ps, with its pressure corrected to DFT's, to 45% of their starting temperature, and then to 300 K in a few ps. VASP, in r²SCAN+rVV10 without spin, then relaxed each glass's atoms and volume at 0 K. Springs kept the hot anions from pairing. So fast a quench leaves more disorder than a real glass has, and the composition may really crystallise or unmix.", "cell": "Number 5 of 6. One cell's values scatter about the glass's.", "atoms_in_the_cell": {"B": 24, "Mg": 21, "O": 57}, "structure": {"method": "A learned potential's quench, last relaxed in r²SCAN+rVV10 by our DFT code.", "cubic_cell_side_angstrom": 10.326, "positions_angstrom": {"B": [[4.73, 0.79, 6.22], [9.38, 2.57, 6.57], [6.13, 5.95, 0.16], [2.03, 4.45, 1.02], [2.97, 5.23, 7.17], [8.78, 3.25, 4.14], [4.28, 3.18, 6.41], [5.33, 7.63, 8.68], [0.88, 10.05, 4.9], [8.84, 0.57, 7.94], [2.21, 3.89, 3.41], [6.82, 1.63, 3.31], [2.82, 1.36, 9.16], [0.97, 7.64, 4.98], [3.65, 9.26, 2.06], [0.1, 8.26, 9.92], [7.04, 0.02, 6.26], [5.17, 1.82, 9.74], [8.22, 8.51, 0.39], [5.23, 6.46, 4.38], [8.46, 5.45, 7.96], [9.73, 2.51, 1.81], [8.85, 7.31, 2.56], [4.48, 4.33, 1.05]], "Mg": [[7.01, 3.35, 0.79], [0.33, 6.59, 7.61], [0.69, 0.7, 10.03], [5.83, 4.04, 3.98], [7.78, 8.24, 8.28], [8.39, 6.29, 5.26], [1.15, 1.37, 3.16], [0.3, 5.49, 3.78], [1.77, 2.68, 5.93], [9.33, 5.15, 0.48], [8.49, 9.61, 3.65], [3.18, 6.7, 2.97], [0.87, 3.88, 8.68], [4.17, 8.09, 6.57], [1.25, 8.86, 2.35], [6.37, 10.15, 1.2], [2.62, 8.56, 9.86], [4.13, 1.73, 2.23], [5.26, 9.6, 4.17], [6.82, 2.81, 7.56], [5.87, 5.66, 6.83]], "O": [[1.85, 5.43, 7.84], [5.27, 3.57, 1.84], [3.23, 3.89, 0.65], [7.25, 5.31, 0.52], [0.32, 1.61, 1.37], [8.74, 2.42, 5.38], [7.37, 2.91, 3.53], [8.63, 1.93, 7.64], [2.84, 10.28, 2.52], [9.71, 0.08, 8.76], [1.29, 0.95, 5.19], [0.96, 4.57, 0.27], [0.16, 3.21, 6.88], [4.3, 9.91, 5.89], [0.16, 9.91, 3.68], [4.85, 5.55, 0.5], [5.99, 7.71, 7.45], [1.16, 8.88, 5.6], [4.12, 1.82, 8.85], [8.0, 9.99, 7.22], [0.48, 9.08, 0.61], [9.51, 5.12, 8.76], [4.57, 5.52, 3.63], [3.92, 6.1, 6.77], [7.06, 9.76, 5.06], [5.12, 1.16, 0.61], [8.2, 8.32, 1.75], [9.09, 7.78, 9.89], [3.91, 1.89, 6.1], [8.93, 4.62, 4.37], [4.09, 8.09, 8.75], [6.18, 7.04, 9.63], [5.0, 9.26, 2.24], [3.01, 8.13, 1.54], [7.51, 0.67, 2.61], [6.41, 6.03, 4.97], [0.3, 6.64, 5.6], [0.96, 7.83, 8.99], [1.74, 2.14, 8.92], [9.81, 2.69, 3.21], [2.03, 4.92, 2.39], [7.37, 9.34, 10.1], [1.69, 4.22, 4.59], [7.36, 4.71, 7.7], [4.63, 7.69, 4.53], [8.68, 7.62, 3.86], [2.67, 2.67, 3.09], [8.58, 6.68, 7.28], [9.63, 6.33, 2.08], [2.61, 0.15, 9.74], [5.5, 3.69, 6.18], [5.51, 1.45, 3.67], [6.07, 0.97, 6.66], [3.19, 3.85, 6.86], [6.28, 2.56, 9.43], [8.89, 3.23, 1.02], [1.49, 7.39, 3.73]]}}, "density": {"method": "The volume that VASP's r²SCAN+rVV10 gave after the learned potential's quench.", "known_error": "It was 4% from the measured density (root mean square) in 45 oxide glasses and dense films.", "g_per_cm3": 2.54}, "thermal_conductivity": {"method": "Calculated by the harmonic theory of Allen and Feldman, in r²SCAN+rVV10 without spin, by our plane-wave PAW DFT code. That relaxed the cell's atoms again at its volume, to 0.003 eV/Å, and found its force constants by perturbation theory, at 500 eV and Γ. They were interpolated to 4×4×4 wavevectors, with the long-ranged forces of the Born charges. A mode's diffusivity sums its couplings to the others by the heat flux, and we gave that sum's delta function a Gaussian's standard deviation of 1.5 meV, which is four spacings of the lower half of the modes. The modes have Bose–Einstein statistics, and the structure is frozen at every temperature. Anharmonicity, the long free paths of sound waves, any electrons' heat and a film's interfaces are left out.", "known_error": "It usually reads low, and it failed its check on films. For about 55 bulk oxide glasses at room temperature, it gave a median 0.8 of the measured value, and 0.65 to 1.1 for eight in ten. About a quarter of those were measured as diffusivities, which we multiplied by our own heat capacities. For 19 oxide and nitride films the median was 0.8 too, but that range was 0.5 to 1.6, and it predicted the changes between one laboratory's films no better than assuming none. In–Zn and In–Ga–Zn oxides read 0.45 to 0.75, and no oxide of Hf or Zr could be checked. Other temperatures are nearly unchecked, and the cold values can be much lower still, as Si₃N₄'s was at 100 K.", "at_300_k_w_per_m_k": 0.946, "along_x_y_and_z_at_300_k_w_per_m_k": [1.05, 0.962, 0.826], "by_temperature_w_per_m_k": {"100 K": 0.485, "150 K": 0.681, "200 K": 0.806, "250 K": 0.889, "300 K": 0.946, "400 K": 1.02, "500 K": 1.07, "600 K": 1.1}}, "dielectric_response": {"method": "Perturbation theory in r²SCAN+rVV10 by our DFT code, on a shifted 2×2×2 mesh, with the ions' part from the harmonic modes at Γ. One soft mode can dominate that part in a cell.", "known_error": "These weren't themselves checked against measurements. In 356 oxide cells both constants were a median 2% above those of a method in VASP, whose static constant erred by about 25% against measured oxides. That one was 1.6 to 1.8 times too high for five of nine films with much La or Zr, and only 0.4 to 0.6 of the four highest measured constants, those of Nb₂O₅, SrTa₂O₆, LaLuO₃ and a bismuth borate.", "electronic_dielectric_constant": 2.51, "static_dielectric_constant": 8.27, "mean_born_charges_e": {"B": 2.06, "Mg": 2.04, "O": -1.62}}, "run_times": ["r²SCAN+rVV10 relaxation, perturbation theory with a field and Allen–Feldman sums in our DFT code (102 atoms): 360 s on 16 vCPUs (AMD EPYC)."]}